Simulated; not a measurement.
{"formula": "Rh2MnSi", "space_group": "P4/mmm", "property": "relaxed structure and formation energy", "method": {"name": "r²SCAN", "program": "dft", "known_error": "On magnetic metals in our tests, it missed measured formation enthalpies by 0.08 eV per atom and volumes by 2% on average. Its competing phases and elements may have used any of our builds. Put on one zero, their energies agreed within 0.13 meV per atom in nine of ten, but about one magnetic run in fifty ended in another state."}, "notes": ["A learned potential took the relaxation's first steps, and DFT finished it. No distortion of lower symmetry was looked for, except any that an order of spins or orbitals brings, so the crystal may be unstable against one.", "The hull is built from a list of measured and predicted phases of these elements, in the same method. Most of those were relaxed by a learned potential and then loosely by DFT, which in a few left the potential's cell as it was.", "In our tests the cohesive energies of 22 transition metals missed by 0.4 eV per atom on average, and a compound carries its elements' errors in proportion.", "The states at the Fermi level are averaged over about 0.1 eV.", "The formation energy is relative to fcc Rh, antiferromagnetic δ-Mn (lower in r²SCAN than its usual form) and diamond Si.", "r²SCAN can give a metal moments that are too large, or that the real one lacks, and can choose the wrong order."], "structure": {"cell": {"a": 2.849, "c": 6.569}, "sites": [["Rh", "2g", 0, 0, 0.2831], ["Mn", "1c", 0.5, 0.5, 0], ["Si", "1d", 0.5, 0.5, 0.5]], "relaxed_in": "r²SCAN", "before_relaxation": {"source": "a calculated one from the Open Quantum Materials Database", "space_group": "P4/mmm", "cell": {"a": 2.889, "c": 6.537}, "sites": [["Rh", "2g", 0, 0, 0.2805], ["Mn", "1c", 0.5, 0.5, 0], ["Si", "1d", 0.5, 0.5, 0.5]]}}, "values": {"formation_energy_eV_per_atom": -0.741, "energy_above_hull_meV_per_atom": 0, "cohesive_energy_eV_per_atom": 5.44, "band_gap_eV": 0.0, "states_at_fermi_level_per_eV_per_atom": 0.19, "unenhanced_sommerfeld_coefficient_mJ_per_K2_per_mol_of_atoms": 0.45, "density_g_per_cm3": 8.99, "volume_Å3_per_atom": 13.33, "magnetic_order": "antiferromagnetic", "kind_of_order_is_decided_in_this_method": true, "net_moment_μB_per_formula_unit": 0.0, "dimensions_of_bonding": 3, "is_polar": false, "nearest_neighbours_Å": {"Rh–Si": 2.47, "Rh–Mn": 2.74}, "neighbours": {"Rh": "4 Si at 2.47 Å, 4 Mn at 2.74 Å and 5 Rh at 2.85 Å", "Mn": "8 Rh at 2.74 Å and 4 Mn at 2.85 Å [cuboctahedron]", "Si": "8 Rh at 2.47 Å and 4 Si at 2.85 Å"}, "shortest_distances_of_other_pairs_Å": {"Mn–Si": 3.28}, "lowest_mixture_of_other_formulas": [{"formula": "Mn2Rh3Si", "space_group": "Cmmm", "share_of_atoms": 0.6, "formation_energy_eV_per_atom": -0.672, "structure_is_from": "Alexandria"}, {"formula": "Rh3Si2", "space_group": "P-3m1", "share_of_atoms": 0.25, "formation_energy_eV_per_atom": -0.858, "structure_is_from": "the Materials Project"}, {"formula": "MnRhSi", "space_group": "Pnma", "share_of_atoms": 0.15, "formation_energy_eV_per_atom": -0.724, "structure_is_from": "the Materials Project"}], "energy_above_that_mixture_meV_per_atom": -15}, "notes_on_the_results": {"notes": ["Another structure of this formula, one from the Materials Project in space group Fm-3m, lies 2 meV per atom below the crystal, which counts as a tie, and its volume is about 2% smaller.", "Its electrons could fill whole bands, but these overlap the next by at least 1.24 eV."]}, "run_times": {"relaxation_and_ground_state": ["The learned potential PET-OMat, first guess at the structure, which DFT may not use (4 atoms): 8 s on 4 vCPUs (AMD EPYC).", "r²SCAN single point, 10 runs (spin-polarised): from 4 s (4 atoms, 192 k-points) to 27 s (8 atoms, 810 k-points) on 4 vCPUs (Intel Xeon), summing to 2.4 min.", "r²SCAN single point (16 atoms, 216 k-points, spin-polarised, light settings): 17 s on 16 vCPUs (Intel Xeon).", "r²SCAN relaxation (4 atoms, 648 k-points, spin-polarised, 7 steps): 22 s on 4 vCPUs (Intel Xeon).", "r²SCAN relaxation, 2 runs (spin-polarised): 17 s (8 atoms, 384 k-points, 5 steps) and 28 s (4 atoms, 4,046 k-points, 6 steps) on 16 vCPUs (Intel Xeon).", "r²SCAN single point with band energies (8 atoms, 810 k-points, bands at 193 k-points, spin-polarised): 7 s on 16 vCPUs (AMD EPYC).", "Together these used 30 vCPU-minutes."]}}